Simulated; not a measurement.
{"film": "MoSi2", "face": "tetragonal MoSi₂(112)", "precursor": "MoOCl4", "co_reactants": ["SiH4", "H2"], "about": "A calculated cycle of thermal atomic layer deposition (ALD), in growth on one face of the film itself, so it says nothing of nucleation on another material. Its values are calculated, and use a measurement only where they say so. The precursor and the process may never have been tried, and volatility wasn't calculated. * marks an adsorbed species, (g) a gas and (s) a solid. Formulas show which atoms are joined, and no multiple bonds.", "caveat": "In rev-vdW-DF2's tests of this slab with Cl, CO and an adatom, a finer k-mesh than the energies' moved an energy of adsorption by up to 0.02 eV (1.8%), a wider cell (where the site was the same) by 0.03 eV (2.3%), and more held layers by 0.09 eV (7.4%), where the percentages are of those energies' mean size. Its outer atoms shift off their symmetric places, in patterns that lie within 0.02 eV a cell of one another. The film is taken to be this form of the crystal, though it may grow in another, or be amorphous.", "series": ["Thermal ALD on tetragonal MoSi₂(112) with SiH4 and then H2, in which the metal's precursor changes", "Thermal ALD on tetragonal MoSi₂(112) from MoOCl4, in which the co-reactant changes", "Thermal ALD from MoOCl4 and SiH4 and then H2, in which the film or its face changes"], "conditions": "MoOCl4 at 10 Pa for 2 s, then SiH4 at 100 Pa for 10 s, then H2 at 100 Pa for 10 s, each followed by 5 s in vacuum.", "method": {"slab": "The slab was cut from the crystal at rev-vdW-DF2's lattice (a = 3.215, c = 7.867 Å), and is 8.3 Å thick, with its lowest 57% of atoms held and Si outermost. In rev-vdW-DF2 it had the lowest surface energy of 19 endings of 9 low-index faces that aren't polar, each in its smallest cell, at chemical potentials midway between those of the film's equilibria with its two neighbouring solids.", "dft": "Plane-wave PAW DFT in our DFT code. Each adsorbed fragment and each step was calculated alone on a slab about 11 to 14 Å wide. Learned potentials proposed poses and paths, and rev-vdW-DF2 gave the structures and the adsorbates' harmonic vibrations. r²SCAN+rVV10, optB88-vdW and RPBE are single points on those. optB88-vdW is close kin to rev-vdW-DF2, so their agreement shows little. RPBE has no dispersion, and can leave a molecule unbound on those structures, which acts as a false barrier to its landing, so its kinetics means little for bulky precursors.", "network": "The steps were listed by rule: the loss of each ligand, the scissions of small fragments, chosen transfers of H and of ligands, and the ways to volatile products. A step outside that list may be faster. A metal complex or silane that any of our cycles doses is taken only in the pose in which it lands, even where a step makes it on the face. Some have a form that is lower by 0.2 to about 2 eV, so such a step can be far too slow.", "rates": "Harmonic transition-state theory, on the adsorbates' own modes less a saddle's lowest, with those under 50 cm⁻¹ raised to that, and ideal gases with their full entropy. There's no tunnelling, and equivalent paths count once. Diffusion and a molecule's landing in its adsorbed state are assumed to have no barrier. An atom joins or leaves a solid, with no barrier, as a bare adatom. On a flat face a lone one usually lies well above the solid, so the last ligand may leave more easily at a real step or island. A metal atom can also do so with one of the face's O, as at a kink, and in a further run with one halogen. Either can give etching, which may or may not be real. Where DFT's layers of a compound film's own elements, or of Al or Zn, gather into islands, atoms also pass straight between those and the solids, which can speed etching as well as growth, though a step's values are a lone adatom's. Other atoms first have to leave theirs.", "simulation": "Our own mean-field rate equations, with 15 sites a nm² and nothing fitted to measurements, ran from the clean face for up to 100 cycles. Residues can go on building up for thousands, so even a growth that isn't marked as still changing may later fall, or stop. By-products never return, one with a metal, Si or B but no C or H leaves no faster than its vapour pressure in that functional allows (where it isn't also a reactant, and the calculated solids and 100 Pa of O2 can make it up; RPBE's is often many powers of ten above the others', and can give false etching), and the face keeps its structure. In a cycle, residues stay on top and block the face, and a solid that their chemical potentials favour is only noted. The precursor was also run by itself, on the steps that all its cycles on this face share, and once more with its metal's carbides, nitrides, oxides and phosphides free to grow and one atomic layer of the film within reach. Any carbon of its own can also become graphite, with no barrier, in a third such run, and in no other. In those three its own O, and its N except on a nitride, are crowded as its other fragments are. No other solid has a surface of its own, so the model can miss the growth of an oxide that ends a real window. The cycles ended sooner only where they repeated exactly, or were very slow to integrate. Any others are marked as still changing if their deposit varied by over 5% plus 0.005 atoms a nm² in the last 30, unless they swing. A swing's mean can depend on the time steps. The metal and each calculated compound of the film's two elements can grow, with no barrier to nucleation or to mixing, though a bare metal atom reaches a compound only through its pure solid, and one atomic layer of the earlier film can react in each cycle, or in the whole of a reactant's run by itself. Many windows rest on that depth. Si or B that nothing takes up stays adsorbed, so its dose limits itself by assumption. Bare foreign adatoms that are under 1e-20 a site name no solid, unless the face also holds islands of them, or bare carbon chains.", "crowding": "A fragment's binding weakens as in DFT's layers of it, or of one with the same two or more atoms other than H, and steeply beyond the densest, which a small cell can make too sharp for a large ligand. Any other, and NH3, is raised by the layer's spreading pressure times its van der Waals footprint, and if it's volatile by at most its binding. Any attraction in DFT's layers is left out, unless single atoms gather into islands. A gas with a calculated vapour pressure counts as volatile above 1e-4 Pa, a sharp switch that can itself start or stop the growth. Only this cycle's own layers lend their curves, so another cycle on this face may crowd the same fragment differently. A molecule that may lie on top of the layer takes almost no room, so one that evaporates slowly can pile up past a layer. A metal complex's saddle is raised as its reactants are, and any other by the mean of its two sides. There are no hydrogen bonds between unlike species, so NH3 and H2O are hindered too much. In 5678 of our rev-vdW-DF2 calculations of a fragment or a saddle in a layer of another, made after this rule was chosen, the mean rise was 0.52 eV, and 0.80 eV by this rule, whose mean error was 0.50 eV (77% of the rises' mean size). 40% of those layers were of O, CO, Cl or F, and 75% on pure metals. A full layer can jam, since a step's products need their whole size in it, which can give a false lack of growth. Growth can be very sensitive to those sizes: making one residue 7% smaller cut one cycle's a hundredfold, and giving fragments that differ only in H their own sizes, in place of one, moved some onsets by over 200 K, in several functionals alike. The model also assumes that H crowds only H, that bare metal atoms crowd only each other, that a co-reactant's own O, N, halogen, Si, B, Al or Zn species crowd only each other (but for O beside a halide or oxide precursor), and that all the rest crowd each other. In DFT's layers those groups do crowd each other. The assumption stands in for a real layer's defects and for reactions on top of it, so the groups' amounts can add up to more than a real face holds. One further run has a single group."}, "checks_against_measurements": ["This model missed our pass mark against published processes (70% of each outcome right, and temperatures within 50 K, better than guessing their median and 75% in order). So did an earlier version, whose cases guided its changes. It ran at its own doses, on flat faces, and is fitted to no case, but wasn't built blind to any. Growth counted, self-limited or not, at any temperature that the paper tried, unless one foreign solid stayed favoured. The figures are rev-vdW-DF2's. Its new cases are too few for a pass. Of 6 processes that grew the metal, it grew it in 3, but all of those are just old cases with one more dose. In 6 that grew an oxide or a nitride, it grew no metal, but nothing else either. For 7 precursors, its temperatures of decomposition were a mean 219 K from the published ones (42% of the absolute temperature; +162 K with its sign), or 120 K (23%; +40 K) if their carbon can become graphite, against 85 K for guessing their median. Many of the published ones are only upper bounds, and one is disputed. On the old cases, which are no test of the changes, it grew the metal in 19 of the 24 that did (RPBE in 4, and rev-vdW-DF2 in 2 if every adsorbate crowds every other), and wrongly in 3 of the 11 that didn't. It was off by 78 K (16%; +58 K) in 18 lowest reported temperatures of growth, against 47 K for guessing, and by 267 K (50%; +255 K) in 8 of decomposition, or 126 K (24%; +37 K) with graphite, against 86 K. Temperatures outside 50 to 650 °C count as those ends, and without graphite 9 of the 15 precursors didn't decompose below 650 °C. Most of the processes that grew the metal burn the ligands of Ru, Rh or Ir, and none confirms the model's growth from a chloride, or of a silicide or an aluminide.", "Against the tabulated enthalpies of 26 whole reactions of 12 precursors (halides, carbonyls and RuO₄), for each molecule of precursor, the mean absolute error was 1.57 eV (47% of the mean size) in rev-vdW-DF2, 1.59 (47%) in r²SCAN+rVV10, 1.94 (57%) in optB88-vdW and 1.76 (52%) in RPBE. Every one was too far uphill in every method, so the methods' spread doesn't show this error. VASP repeated three of them in all but RPBE, and was a further 0.05 to 0.36 eV uphill (2% to 13% of the error). In rev-vdW-DF2, 93 differences between them of over 0.3 eV (5.1 on average) were 15% off, and 95% had the right sign. So rev-vdW-DF2 missed our pass mark (0.5 eV and 15%). For 3 that burn two precursors' ligands, the mean absolute error was 5.53 eV (8.9% of the mean size) in rev-vdW-DF2, 4.46 (7.1%) in r²SCAN+rVV10, 5.67 (9.1%) in optB88-vdW and 4.88 (7.8%) in RPBE. So rev-vdW-DF2 missed our pass mark (the same).", "Against 15 barriers of small molecules on Ru, Rh, Ir and NiAl, derived from measurements (three are those of functionals that match molecular beams, one of them RPBE), the mean absolute error was 0.41 eV (46% of the mean size) in rev-vdW-DF2, 0.50 (55%) in r²SCAN+rVV10, 0.35 (39%) in optB88-vdW and 0.16 (18%) in RPBE. On average rev-vdW-DF2 put the 7 from the gas 0.56 eV (77%) too low, the 5 splittings on the surface 0.29 eV (31%) too low and the 3 recombinations 0.28 eV (22%) too high. In rev-vdW-DF2, 29 differences between them of over 0.2 eV (0.87 on average) were 58% off, and 86% had the right sign. So rev-vdW-DF2 missed our pass mark (0.2 eV and 25%, with differences under 50% off and 85% right in sign). RPBE met it. Trends between faces are barely tested. No measured case had a halogen, a precursor or a large ligand, or was on Mo or a silicide.", "Against 9 binding energies of H, O and small molecules on Ru, Rh and Ir, derived from measurements, the mean absolute error was 0.33 eV (29% of the mean size) in rev-vdW-DF2, 0.49 (43%) in r²SCAN+rVV10, 0.33 (29%) in optB88-vdW and 0.29 (25%) in RPBE. In rev-vdW-DF2, all of them were too strong. RPBE's error is mostly that of NH₃ and two alkanes, which it binds too weakly or not at all. In rev-vdW-DF2, 7 differences between them of over 0.2 eV (0.61 on average) were 25% off, and 100% had the right sign. So rev-vdW-DF2 missed our pass mark (0.2 eV and 25%, with differences under 50% off and 85% right in sign). Trends between faces are barely tested. No measured case had a halogen, a precursor or a large ligand, or was on Mo or a compound."], "this_network": {"fragments": 44, "steps": {"with a saddle": 62, "with no saddle on their lowest proposed path": 5, "with an estimated top": 2, "dropped, since a fragment of theirs falls apart by itself": 1}, "layers": 9}, "how_steps_are_given": "Each functional's list is the reaction energy and the barrier (electronic, in eV), and log10 of the rate constant per second at 200, 300 and 400 °C. All are for the bare face, and count from reactants that lie apart, so crowding changes them. A rate is the constant times each reactant's coverage, and a landing's is for one site at its dose's pressure. The bonds and the prefactor are rev-vdW-DF2's, and the prefactor goes with the electronic barrier at 300 °C. The lists of fastest steps rank only scissions, chosen transfers and desorption, and not additions or most other reverse steps, which may be faster.", "cycle": {"simulation": "rev-vdW-DF2's at 575 °C", "outcome": "self-limited growth, with solid SiO2 favoured", "its last cycle's balance for each Mo atom, to two figures, without traces but with side reactions, which an endless supply of gas can make huge": "13 MoOCl4(g) + 11 SiH4(g) → MoSi2(s) + 0.58 MoCl4(g) + 12 MoOCl3(g) + 7.8 SiCl2(g) + 1.5 SiO(g) + 23 H2(g) + 0.071 H2O(g)", "route": "One closed route along that cycle's net flows, for one unit of MoSi2. Others run beside it, so its net reaction needn't be the balance. On balance this route takes up no H2.", "net": {"reaction": "MoOCl4(g) + 5 SiH4(g) → MoSi2(s) + 2 SiCl2(g) + SiO(g) + 10 H2(g)", "electronic energy, and free energy at 200, 300 and 400 °C with each gas at 1 bar, in eV": {"rev-vdW-DF2": [-0.11, -4.5, -5.32, -6.17], "r²SCAN+rVV10": [0.77, -3.62, -4.45, -5.29], "optB88-vdW": [0.5, -3.89, -4.72, -5.56], "RPBE": [0.47, -3.92, -4.74, -5.59]}, "agreement": "The functionals agree on the sign at 300 °C, where they differ by up to 0.87 eV, or 18% of its mean size.", "by_other_methods": {"about": "Enthalpy at 298 K, partly from measurement. The gases and the solid's free atoms are in each method, in Gaussians, with rev-vdW-DF2's vibrations. The atoms condense by their elements' measured enthalpies of sublimation (CRC Handbook, 2000), and a compound forms from its elements in rev-vdW-DF2. It has no spin–orbit coupling, whose lowering of a heavy atom would put deposition further downhill. No rate or simulation uses it. Against the tabulated enthalpies of 12 reductions of gaseous halides and oxides by H₂, the mean absolute error was 0.46 eV (20% of the mean size) in ωB97M-V, 0.55 (23%) in ωB97M(2) and 0.35 (15%) in CCSD(T). So ωB97M-V missed our pass mark (0.5 eV and 15%). On the 26 reactions by which the slabs' methods were checked, the mean absolute error was 0.72 eV (21% of the mean size) in ωB97M-V, 0.85 (25%) in ωB97M(2) and 0.32 (9.4%) in CCSD(T). On the 3 that burn ligands, the mean absolute error was 1.68 eV (2.7% of the mean size) in ωB97M-V, 1.68 (2.7%) in ωB97M(2) and 0.32 (2.1%) in CCSD(T) (on the 1 that gave a value). No scored case had Rh or Ir.", "enthalpy_at_25_°C_eV": {"CCSD(T)": -1.69, "ωB97M-V": -2.01, "ωB97M(2)": -1.03}}}, "doses": [{"dose": "MoOCl4", "sum": "13/7 MoSi2(s) + MoOCl4(g) → 4/7 Mo5Si3(s) + 2 SiCl2(g) + O*", "steps": [{"step": "MoOCl4(g) → MoOCl4*", "rev-vdW-DF2": [-2.91, 0.0, 3.7, 3.7, 3.6], "r²SCAN+rVV10": [-3.27, 0.0, 3.7, 3.7, 3.6], "optB88-vdW": [-2.97, 0.0, 3.7, 3.7, 3.6], "RPBE": [-1.55, 0.0, 3.7, 3.7, 3.6]}, {"step": "MoOCl4* → MoOCl3* + Cl*, with no saddle by assumption", "note": "Many starts of MoOCl4* fell apart as they relaxed on the learned potential PET-MAD, so the simulation lets it split and rejoin with no saddle, beside any path that has one. DFT didn't test that.", "reaction_energy_eV": {"rev-vdW-DF2": -1.36, "r²SCAN+rVV10": -1.49, "optB88-vdW": -1.27, "RPBE": -1.09}}, {"step": "MoOCl3* → MoOCl2* + Cl*", "rev-vdW-DF2": [-0.94, 0.04, 12.1, 12.2, 12.2], "r²SCAN+rVV10": [-1.12, 0.03, 12.3, 12.3, 12.3], "optB88-vdW": [-0.94, 0.01, 12.4, 12.4, 12.4], "RPBE": [-1.19, 0.0, 12.7, 12.7, 12.6], "bonds_at_the_saddle": "Mo–Cl 3.07 Å", "log10_prefactor": 12.5}, {"step": "MoOCl2* → MoOCl* + Cl*", "rev-vdW-DF2": [-0.75, 0.14, 11.3, 11.5, 11.7], "r²SCAN+rVV10": [-0.74, 0.14, 11.3, 11.5, 11.7], "optB88-vdW": [-0.78, 0.1, 11.6, 11.8, 12.0], "RPBE": [-1.07, 0.04, 12.3, 12.4, 12.5], "bonds_at_the_saddle": "Mo–Cl 3.20 Å", "log10_prefactor": 12.7}, {"step": "MoOCl* → MoCl* + O*", "rev-vdW-DF2": [-0.06, 1.03, 2.2, 4.1, 5.4], "r²SCAN+rVV10": [0.0, 1.19, 0.4, 2.6, 4.2], "optB88-vdW": [-0.08, 1.0, 2.5, 4.3, 5.6], "RPBE": [-0.03, 1.14, 0.9, 3.1, 4.5], "bonds_at_the_saddle": "Mo–O 2.26 Å", "log10_prefactor": 13.1}, {"step": "MoCl* → Mo* + Cl*", "rev-vdW-DF2": [0.62, 1.07, 1.0, 2.9, 4.3], "r²SCAN+rVV10": [0.63, 1.17, -0.2, 2.0, 3.5], "optB88-vdW": [0.62, 1.07, 1.0, 2.9, 4.3], "RPBE": [0.61, 1.15, 0.1, 2.2, 3.7], "bonds_at_the_saddle": "Mo–Cl 2.97 Å", "log10_prefactor": 12.3}, {"step": "Mo* → Mo(s)", "reaction_energy_eV": {"rev-vdW-DF2": -0.7, "r²SCAN+rVV10": -0.64, "optB88-vdW": -0.71, "RPBE": -0.48}}, {"step": "5/7 MoSi2(s) → 1/7 Mo5Si3(s) + Si*", "times": "13/5", "reaction_energy_eV": {"rev-vdW-DF2": 0.59, "r²SCAN+rVV10": 0.69, "optB88-vdW": 0.53, "RPBE": 0.58}}, {"step": "5/3 Mo(s) + Si* → 1/3 Mo5Si3(s)", "times": "3/5", "reaction_energy_eV": {"rev-vdW-DF2": -1.03, "r²SCAN+rVV10": -1.2, "optB88-vdW": -0.97, "RPBE": -1.04}}, {"step": "Cl* + Si* → SiCl*", "times": "2", "rev-vdW-DF2": [0.59, 0.89, 3.0, 4.7, 5.8], "r²SCAN+rVV10": [0.56, 1.07, 1.0, 3.0, 4.4], "optB88-vdW": [0.61, 0.84, 3.6, 5.1, 6.2], "RPBE": [0.62, 0.97, 2.2, 4.0, 5.2], "bonds_at_the_saddle": "Si–Cl 2.22 Å", "log10_prefactor": 12.5}, {"step": "SiCl* + Cl* → SiCl2*", "times": "2", "rev-vdW-DF2": [0.26, 0.56, 6.3, 7.3, 8.1], "r²SCAN+rVV10": [0.31, 0.68, 5.0, 6.3, 7.1], "optB88-vdW": [0.18, 0.5, 6.9, 7.8, 8.5], "RPBE": [0.37, 0.69, 4.9, 6.2, 7.1], "bonds_at_the_saddle": "Cl–Si 2.32 Å", "log10_prefactor": 12.2}, {"step": "SiCl2* → SiCl2(g)", "times": "2", "rev-vdW-DF2": [2.14, 2.14, -4.7, -1.0, 1.7], "r²SCAN+rVV10": [2.51, 2.51, -8.7, -4.2, -1.1], "optB88-vdW": [2.11, 2.11, -4.4, -0.7, 1.8], "RPBE": [1.42, 1.42, 3.0, 5.4, 7.0], "log10_prefactor": 17.9}]}, {"dose": "SiH4", "sum": "4/7 Mo5Si3(s) + 5 SiH4(g) + O* → 20/7 MoSi2(s) + SiO(g) + 10 H2(g)", "steps": [{"step": "SiH4(g) → SiH4*", "times": "5", "rev-vdW-DF2": [-0.23, 0.0, 5.2, 5.1, 5.1], "r²SCAN+rVV10": [-0.22, 0.0, 5.2, 5.1, 5.1], "optB88-vdW": [-0.28, 0.0, 5.2, 5.1, 5.1], "RPBE": [0.1, 0.1, 3.1, 3.6, 3.9]}, {"step": "SiH4* → SiH3* + H*", "times": "5", "rev-vdW-DF2": [-1.08, 0.46, 6.4, 7.2, 7.7], "r²SCAN+rVV10": [-1.25, 0.39, 7.2, 7.8, 8.3], "optB88-vdW": [-1.06, 0.55, 5.5, 6.4, 7.0], "RPBE": [-1.09, 0.6, 5.0, 6.0, 6.7], "bonds_at_the_saddle": "Si–H 1.83 Å", "log10_prefactor": 11.2}, {"step": "SiH3* → SiH2* + H*", "times": "5", "rev-vdW-DF2": [-0.35, 0.28, 8.9, 9.3, 9.6], "r²SCAN+rVV10": [-0.47, 0.24, 9.2, 9.6, 9.9], "optB88-vdW": [-0.28, 0.4, 7.5, 8.2, 8.7], "RPBE": [-0.2, 0.49, 6.6, 7.4, 8.0], "bonds_at_the_saddle": "Si–H 1.99 Å", "log10_prefactor": 11.7}, {"step": "SiH2* → SiH* + H*", "times": "5", "rev-vdW-DF2": [-0.22, 0.57, 6.9, 7.9, 8.6], "r²SCAN+rVV10": [-0.29, 0.65, 6.1, 7.3, 8.1], "optB88-vdW": [-0.13, 0.63, 6.4, 7.4, 8.2], "RPBE": [-0.25, 0.64, 6.2, 7.3, 8.1], "bonds_at_the_saddle": "Si–H 2.00 Å", "log10_prefactor": 13.0}, {"step": "SiH* → Si* + H*", "times": "5", "rev-vdW-DF2": [-0.4, 0.44, 8.8, 9.6, 10.1], "r²SCAN+rVV10": [-0.34, 0.53, 7.9, 8.8, 9.5], "optB88-vdW": [-0.42, 0.46, 8.6, 9.4, 10.0], "RPBE": [-0.44, 0.44, 8.8, 9.6, 10.1], "bonds_at_the_saddle": "Si–H 1.57 Å", "log10_prefactor": 13.4}, {"step": "1/7 Mo5Si3(s) + Si* → 5/7 MoSi2(s)", "times": "4", "reaction_energy_eV": {"rev-vdW-DF2": -0.59, "r²SCAN+rVV10": -0.69, "optB88-vdW": -0.53, "RPBE": -0.58}}, {"step": "Si* + O* → SiO*", "rev-vdW-DF2": [-0.06, 0.78, 4.6, 6.1, 7.1], "r²SCAN+rVV10": [-0.08, 0.9, 3.3, 4.9, 6.1], "optB88-vdW": [-0.05, 0.71, 5.3, 6.6, 7.6], "RPBE": [-0.17, 0.78, 4.5, 6.0, 7.0], "bonds_at_the_saddle": "O–Si 2.95 Å", "log10_prefactor": 12.9}, {"step": "SiO* → SiO(g)", "rev-vdW-DF2": [2.44, 2.44, -9.0, -4.6, -1.5], "r²SCAN+rVV10": [2.8, 2.8, -12.8, -7.7, -4.2], "optB88-vdW": [2.32, 2.32, -7.7, -3.5, -0.6], "RPBE": [1.97, 1.97, -4.0, -0.4, 2.0], "log10_prefactor": 16.9}, {"step": "2 H* → H2*", "times": "10", "rev-vdW-DF2": [0.98, 1.68, -3.9, -0.9, 1.2], "r²SCAN+rVV10": [1.19, 1.86, -5.8, -2.5, -0.1], "optB88-vdW": [1.0, 1.76, -4.7, -1.6, 0.6], "RPBE": [0.97, 1.75, -4.6, -1.5, 0.7], "bonds_at_the_saddle": "H–H 0.95 Å", "log10_prefactor": 13.8}, {"step": "H2* → H2(g)", "times": "10", "rev-vdW-DF2": [0.06, 0.06, 11.5, 11.4, 11.4], "r²SCAN+rVV10": [0.06, 0.06, 11.5, 11.5, 11.4], "optB88-vdW": [0.08, 0.08, 11.3, 11.3, 11.2], "RPBE": [-0.02, 0.0, 12.3, 12.1, 12.0], "log10_prefactor": 12.0}]}]}, "competing_reactions": {"fastest_steps_of_each_reactant_and_ligand": {"MoOCl4*": [{"step": "MoOCl4* → MoOCl3* + Cl*, with no saddle by assumption", "values": "as above"}, {"step": "MoOCl4* → MoOCl3* + Cl*", "rev-vdW-DF2": [-1.36, 0.19, 10.8, 11.2, 11.4], "r²SCAN+rVV10": [-1.49, 0.17, 11.0, 11.3, 11.5], "optB88-vdW": [-1.27, 0.18, 10.9, 11.2, 11.4], "RPBE": [-1.09, 0.07, 12.1, 12.2, 12.3], "bonds_at_the_saddle": "Mo–Cl 3.25 Å", "log10_prefactor": 12.8}, {"step": "MoOCl4* → MoCl4* + O*", "note": "Its top isn't a converged saddle, but is held where a learned potential's was. In DFT further bonds parted beyond its top.", "rev-vdW-DF2": [-0.35, 0.25, 9.7, 10.2, 10.5], "r²SCAN+rVV10": [-0.48, 0.14, 10.9, 11.1, 11.3], "optB88-vdW": [-0.38, 0.18, 10.5, 10.8, 11.0], "RPBE": [-0.08, 0.64, 5.6, 6.7, 7.6], "log10_prefactor": 12.3}, {"step": "MoOCl4* → MoOCl4(g)", "rev-vdW-DF2": [2.91, 2.91, -13.0, -7.8, -4.2], "r²SCAN+rVV10": [3.27, 3.27, -16.9, -11.0, -6.9], "optB88-vdW": [2.97, 2.97, -13.7, -8.3, -4.6], "RPBE": [1.55, 1.55, 1.5, 4.1, 6.0], "log10_prefactor": 17.8}], "SiH4*": [{"step": "SiH4* → SiH4(g)", "rev-vdW-DF2": [0.23, 0.23, 11.5, 11.7, 11.8], "r²SCAN+rVV10": [0.22, 0.22, 11.5, 11.8, 11.9], "optB88-vdW": [0.28, 0.28, 11.0, 11.3, 11.5], "RPBE": [-0.1, 0.0, 13.0, 13.1, 13.1], "log10_prefactor": 13.7}, {"step": "SiH4* → SiH3* + H*", "values": "as above"}, {"step": "SiH4* + Cl* → SiH3* + HCl*", "rev-vdW-DF2": [0.67, 1.46, -3.2, -0.7, 1.1], "r²SCAN+rVV10": [0.69, 1.52, -3.9, -1.3, 0.6], "optB88-vdW": [0.73, 1.56, -4.3, -1.6, 0.4], "RPBE": [0.65, 1.65, -5.3, -2.4, -0.3], "bonds_at_the_saddle": "Si–H 1.80 Å, H–Cl 1.70 Å", "log10_prefactor": 12.1}], "H2*": [{"step": "H2* → H2(g)", "values": "as above"}, {"step": "H2* → 2 H*", "rev-vdW-DF2": [-0.98, 0.7, 3.0, 4.2, 4.9], "r²SCAN+rVV10": [-1.19, 0.66, 3.4, 4.5, 5.2], "optB88-vdW": [-1.0, 0.76, 2.4, 3.6, 4.5], "RPBE": [-0.97, 0.78, 2.2, 3.4, 4.3], "bonds_at_the_saddle": "H–H 0.95 Å", "log10_prefactor": 10.3}, {"step": "H2* + O* → OH* + H*", "rev-vdW-DF2": [-0.91, 0.76, 1.8, 3.2, 4.1], "r²SCAN+rVV10": [-1.14, 0.68, 2.7, 3.9, 4.7], "optB88-vdW": [-0.84, 0.85, 0.9, 2.4, 3.4], "RPBE": [-1.12, 0.84, 1.1, 2.5, 3.5], "bonds_at_the_saddle": "H–H 0.95 Å, H–O 1.34 Å", "log10_prefactor": 9.9}]}, "the_precursor_alone": {"about": "One dose and purge of the precursor on the clean face at 400 °C, in rev-vdW-DF2's simulation.", "gases_given_off_less_taken_up_per_nm2": {"MoOCl4(g)": -190, "MoOCl3(g)": 180, "Cl2(g)": 65, "MoCl4(g)": 13, "SiCl2(g)": 5.6, "SiCl4(g)": 4.4}, "left_on_each_nm2": {"O*": 8.1, "Cl*": 3.4}, "doubt": "For its gases to leave at 400 °C, the model's crowding has to weaken their binding: Cl2's by at least 2.5 eV. On a real face they may stay, or react in another way.", "one_of_its_routes": "MoOCl4(g) → MoOCl3(g) + 1/2 Cl2(g)", "steps": [{"step": "MoOCl4(g) → MoOCl4*", "values": "as above"}, {"step": "MoOCl4* → MoOCl3* + Cl*, with no saddle by assumption", "values": "as above"}, {"step": "MoOCl3* → MoOCl3(g)", "rev-vdW-DF2": [3.14, 3.14, -13.4, -7.7, -3.8], "r²SCAN+rVV10": [3.37, 3.37, -15.8, -9.7, -5.5], "optB88-vdW": [3.08, 3.08, -12.7, -7.2, -3.3], "RPBE": [1.42, 1.42, 4.9, 7.4, 9.1], "log10_prefactor": 19.9}, {"step": "2 Cl* → Cl2(g)", "times": "1/2", "note": "No minimum was found for Cl2*, whose pieces stand for it.", "rev-vdW-DF2": [4.72, 4.72, -34.5, -25.9, -19.8], "r²SCAN+rVV10": [5.14, 5.14, -38.9, -29.5, -22.9], "optB88-vdW": [4.8, 4.8, -35.3, -26.5, -20.4], "RPBE": [4.32, 4.32, -30.2, -22.3, -16.8], "log10_prefactor": 15.7}]}, "by_thermodynamics": {"about": "Each reactant's most favourable overall reaction by itself or with the film, whatever its rate, among the calculated solids and this network's gases, by rev-vdW-DF2's free energy at 300 °C.", "MoOCl4": {"reaction": "3/2 MoSi2(s) + MoOCl4(g) → 1/2 Mo5Si3(s) + 1/2 SiO2(s) + SiCl4(g)", "electronic energy, and free energy at 200, 300 and 400 °C with each gas at 1 bar, in eV": {"rev-vdW-DF2": [-3.5, -3.35, -3.32, -3.3], "r²SCAN+rVV10": [-3.98, -3.83, -3.8, -3.78], "optB88-vdW": [-3.7, -3.55, -3.52, -3.5], "RPBE": [-3.07, -2.92, -2.89, -2.87]}, "agreement": "The functionals agree on the sign at 300 °C, where they differ by up to 0.91 eV, or 27% of its mean size."}, "SiH4": {"reaction": "SiH4(g) → Si(s) + 2 H2(g)", "electronic energy, and free energy at 200, 300 and 400 °C with each gas at 1 bar, in eV": {"rev-vdW-DF2": [-0.24, -0.74, -0.84, -0.94], "r²SCAN+rVV10": [-0.18, -0.69, -0.78, -0.88], "optB88-vdW": [-0.2, -0.7, -0.8, -0.9], "RPBE": [0.0, -0.51, -0.6, -0.7]}, "agreement": "The functionals agree on the sign at 300 °C, where they differ by up to 0.24 eV, or 32% of its mean size."}, "H2": "none"}, "decomposition_in_the_gas": {"method": "Single points in Gaussian bases in our DFT code, on PBE0-D3(BJ) structures, for the single steps that a search with the learned potential OrbMol-v2 found likeliest. Saddles have transition-state theory's rates, and bonds that break without one a ceiling, from rejoining at every collision. The rates are for 10 Pa of the vapour in 100 Pa of N2, and are forward ones alone, so less is lost where the products rejoin. Surfaces, chains and routes of several steps aren't counted, and can be far faster. Against 5 measured rates of silanes' and aluminium alkyls' eliminations at high pressure, the rates were off by a mean factor of 18.1 in ωB97M-V, 19.8 in PBE0-D3(BJ) and 86.0 in r²SCAN-D4. As free-energy barriers, in ωB97M-V, 8 differences between them of over 0.2 eV (0.68 on average) were 29% off, and 100% had the right sign. So ωB97M-V missed our pass mark (tenfold, with differences under 50% off and 85% right in sign). No transition metal's rate was checked, nor the slowing at low pressure. These rates aren't in the simulation.", "MoOCl4": {"fastest_at_400_°C": "MoOCl4 → MoOCl3 + Cl", "log10 of a ceiling on the calculated channels' forward rate per second at 200, 300 and 400 °C": {"ωB97M-V": [-3.8, -0.9, 1.0], "PBE0-D3(BJ)": [-5.6, -2.3, -0.1], "r²SCAN-D4": [-8.2, -4.3, -1.8], "ωB97M(2)": [-5.7, -2.4, -0.2], "CCSD(T)": [-4.7, -1.6, 0.4]}}, "SiH4": {"fastest_at_400_°C": "SiH4 → SiH2 + H2", "doubts": ["This molecule is one of the check's. At 837 °C and high pressure, ωB97M-V's rate for single molecules is 7.4 times too slow."], "log10 of the calculated channels' forward rate per second at 200, 300 and 400 °C": {"ωB97M-V": [-13.9, -9.4, -6.3], "PBE0-D3(BJ)": [-14.8, -10.2, -6.9], "r²SCAN-D4": [-15.2, -10.5, -7.2], "ωB97M(2)": [-14.9, -10.2, -7.0], "CCSD(T)": [-14.4, -9.8, -6.7]}}, "H2": {"fastest_at_400_°C": "H2 → 2 H", "log10 of a ceiling on the calculated channels' forward rate per second at 200, 300 and 400 °C": {"ωB97M-V": [-39.8, -31.6, -25.8], "PBE0-D3(BJ)": [-38.0, -30.1, -24.5], "r²SCAN-D4": [-39.4, -31.3, -25.6], "ωB97M(2)": [-39.8, -31.6, -25.8], "CCSD(T)": [-40.2, -31.9, -26.1]}}}}, "simulated_growth": {"about": "Simulated every 25 °C. Growth is the metal's atoms a nm² in the last cycle, and counts from 0.15. It's unlimited, as in chemical vapour deposition, if it's over 30 or if a dose of the precursor by itself still deposits over a quarter as much after 200 to 1,900 s of it, on the shared steps, which lack any traps or routes that this cycle's add. That deposit may then still be changing, by tenfold or more. What one reactant deposits otherwise is named at about that share, and etching is a net loss of the metal. Such rates assume an endless supply of gas. Self-limited growth needn't be saturated, since the cycle may clear the residues that stop a reactant by itself. A window is where growth is self-limited, the metal's share of the deposit is within 9 at.% of the film's, the precursor doesn't go on depositing with its residues, and no foreign solid is named. One is named only if it's favoured at the end of every dose (in unlimited growth, of the precursor's), among the elements and the incomplete set of compounds, nearly all binary, that were calculated. The face also has to hold over one atom a nm² of each of its foreign elements, even if only in whole ligands, so a solid may be favoured within a window too. Of several, the one that gains most for each of its atoms is named, though another may be more stable. Where the cycles swing, and no solid passes that test in all of them, one that passes it in over half of them is named. All four functionals put every checked deposition from a halide, a carbonyl or RuO4 too far uphill, by about half of its enthalpy's mean size, so a lack of growth, or etching, may be false even where they agree.", "doubt": "SiO leaves as fast as its vapour pressure in the model allows at 550 to 650 °C in rev-vdW-DF2; 550 to 650 °C in optB88-vdW; 425 to 475 °C in RPBE. That rate is an upper bound, and the pressure can be several powers of ten off, so any etching, onset or end of growth there is unsure. Up to 400 °C the film is etched as MoOCl3 in only some functionals (175 to 400 °C in RPBE), so that may be their error. Near or below the simulated amounts of Cl*, O* and Si*, DFT's layers rebuild the face or react, so their saturation is unsure, and a real face may go on reacting.", "rev-vdW-DF2": {"outcomes": {"50 to 550 °C": "no growth of MoSi2, with solid SiO2 favoured", "575 °C": "self-limited growth, with solid SiO2 favoured", "600 °C": "self-limited growth, with solid SiO2 favoured; a dose converts or removes nearly all of the main solid within reach, so the amounts may depend on that assumed depth", "625 to 650 °C": "etching; a dose converts or removes nearly all of the main solid within reach, so the amounts may depend on that assumed depth"}, "°C": [100, 150, 200, 250, 300, 350, 400], "Mo in a cycle": [0, 0, 0, 0, 0, 0, 0], "Si in a cycle": [-0.014, -0.0085, 0.051, 0, 0, 0, 0], "Mo from the precursor alone": [0, 0, -0.024, "etches all within reach", "etches all within reach", "etches all within reach", "etches all within reach"], "still_changing_in_the_last_cycle": "100 to 225 °C", "where_the_film_loses_almost_only_Si,_which_can't_last": "50 to 75 °C", "at_400_°C_where_the_cycles_give_no_growth": {"left_on_each_nm2": {"O*": 15, "SiO*": 5.3, "Si*": 1.3, "H*": 0.097}}}, "r²SCAN+rVV10": {"outcomes": {"50 to 650 °C": "no growth of MoSi2, with solid SiO2 favoured"}, "°C": [100, 150, 200, 250, 300, 350, 400], "Mo in a cycle": [0, 0, 0, 0, 0, 0, 0], "Si in a cycle": [0, 0, 0, 0.025, 0, 0, 0], "Mo from the precursor alone": [0, 0, 0, 0, 0, 0, "etches all within reach"], "at_400_°C_where_the_cycles_give_no_growth": {"left_on_each_nm2": {"O*": 15, "SiO*": 5.6, "H*": 0.65, "Si*": 0.26}}}, "optB88-vdW": {"outcomes": {"50 °C": "no growth of MoSi2, with solid MoCl2 favoured", "75 to 575 °C": "no growth of MoSi2, with solid SiO2 favoured", "600 °C": "self-limited growth, with solid SiO2 favoured", "625 °C": "self-limited growth, with solid SiO2 favoured; a dose converts or removes nearly all of the main solid within reach, so the amounts may depend on that assumed depth", "650 °C": "etching; a dose converts or removes nearly all of the main solid within reach, so the amounts may depend on that assumed depth"}, "°C": [100, 150, 200, 250, 300, 350, 400], "Mo in a cycle": [0, 0, 0, 0, 0, 0, 0], "Si in a cycle": [0, 0, 0, 0, 0, 0, 0], "Mo from the precursor alone": [0, 0, 0, 0, "etches all within reach", "etches all within reach", "etches all within reach"], "still_changing_in_the_last_cycle": "225 °C", "where_the_film_loses_almost_only_Si,_which_can't_last": "50 °C", "at_400_°C_where_the_cycles_give_no_growth": {"left_on_each_nm2": {"O*": 15, "SiO*": 5.6, "Si*": 0.41, "H*": 0.28}}}, "RPBE": {"outcomes": {"50 to 100 °C": "no growth of MoSi2, with solid SiO2 favoured", "125 °C": "etching, with solid SiO2 favoured", "150 °C": "no growth of MoSi2, with solid SiO2 favoured", "175 to 250 °C": "etching, with solid SiO2 favoured", "275 °C": "etching, with solid SiO2 favoured; a dose converts or removes nearly all of the main solid within reach, so the amounts may depend on that assumed depth", "300 to 650 °C": "etching; a dose converts or removes nearly all of the main solid within reach, so the amounts may depend on that assumed depth"}, "°C": [100, 150, 200, 250, 300, 350, 400], "Mo in a cycle": [-0.016, -0.072, -0.73, -1.4, -5.0, -5.0, -5.0], "Si in a cycle": [-0.031, -0.14, -1.5, -2.9, -10, -10, -10], "Mo from the precursor alone": [0, "etches all within reach", "etches all within reach", "etches all within reach", "etches all within reach", "etches all within reach", "etches all within reach"], "still_changing_in_the_last_cycle": "150 °C", "at_150_°C_where_the_cycles_give_no_growth": {"left_on_each_nm2": {"O*": 13, "SiCl3*": 3.2, "H*": 0.13}}}, "rev-vdW-DF2, if every adsorbate crowds every other": {"50 to 525 °C": "no growth of MoSi2, with solid SiO2 favoured", "550 °C": "etching, with solid SiO2 favoured; a dose converts or removes nearly all of the main solid within reach, so the amounts may depend on that assumed depth", "575 to 650 °C": "etching; a dose converts or removes nearly all of the main solid within reach, so the amounts may depend on that assumed depth"}, "rev-vdW-DF2, if a metal atom can join or leave the film with one halogen, as at a kink": {"50 to 550 °C": "no growth of MoSi2, with solid SiO2 favoured", "575 °C": "self-limited growth, with solid SiO2 favoured", "600 °C": "self-limited growth, with solid SiO2 favoured; a dose converts or removes nearly all of the main solid within reach, so the amounts may depend on that assumed depth", "625 to 650 °C": "etching; a dose converts or removes nearly all of the main solid within reach, so the amounts may depend on that assumed depth"}}, "one_simulated_cycle": {"about": "Cycle 37 of rev-vdW-DF2's simulation at 575 °C, on each nm². Only the largest amounts are given.", "doses": [{"dose": "MoOCl4", "gases_given_off_less_taken_up": {"MoOCl4(g)": -6.9, "MoOCl3(g)": 6.0, "SiCl2(g)": 4.1, "MoCl4(g)": 0.3, "SiO(g)": 0.15, "MoCl3(g)": 0.015, "MoOCl2(g)": 0.008}, "left_after_its_purge": {"O*": 15, "SiO*": 4.1}, "change_in_solids": {"MoSi2(s)": -0.14, "Mo5Si3(s)": 0.13}}, {"dose": "SiH4", "gases_given_off_less_taken_up": {"H2(g)": 12, "SiH4(g)": -5.9, "SiO(g)": 0.32}, "left_after_its_purge": {"O*": 14, "Si*": 4.7, "SiO*": 4.1}, "change_in_solids": {"MoSi2(s)": 0.67, "Mo5Si3(s)": -0.13}}, {"dose": "H2", "gases_given_off_less_taken_up": {"SiO(g)": 0.32, "H2(g)": -0.035, "H2O(g)": 0.035}, "left_after_its_purge": {"O*": 14, "Si*": 4.3, "SiO*": 4.2}, "change_in_solids": {}}]}, "simulated_window_up_to_400_°C": {"rev-vdW-DF2": "none", "r²SCAN+rVV10": "none", "optB88-vdW": "none", "RPBE": "none", "agreement": "No functional has one.", "rev-vdW-DF2, if every adsorbate crowds every other": "none", "rev-vdW-DF2, if a metal atom can join or leave the film with one halogen, as at a kink": "none"}}